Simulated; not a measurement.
{"formula": "Mn2CoNi2PtAl2", "space_group": "P-4m2", "property": "magnetocrystalline anisotropy and orbital moments", "method": {"name": "r²SCAN with spin–orbit coupling, in the projected form, by second variation, summed by tetrahedra, without the spins' canting", "program": "dft", "known_error": "On 20 ferromagnetic metals in our tests, given their measured structures and orders, it had the measured easy direction for 16 and the anisotropy constant within a factor of two for 10, but another order can reverse its sign. r²SCAN has no unique form for spins that can tilt. On 60 random magnets with small cells, in the DFT code but with smearing, older PAW data and coarser k-meshes, the spin–orbit part in its multicollinear form, which we trust less, differed from the projected form's by a median of 21%, and had the other sign for 6."}, "notes": ["The anisotropy is for 0 K, and includes the dipolar energy. We haven't tested the orbital moments against measurements.", "An element's sites are numbered as they come in the structure.", "The remaining notes are on the crystal's structure and ground state.", "r²SCAN puts the magnetic metals Cr, Fe and Co too low in energy beside many of their compounds, so one that has been made can seem unstable, most of all where that element is among its competing phases.", "r²SCAN can give a metal moments that are too large, or that the real one lacks, and can choose the wrong order."], "caution": "Some of these results are doubtful; see the notes after them.", "structure": {"cell": {"a": 4.088, "c": 6.059}, "sites": [["Mn", "2g", 0, 0.5, 0.2332], ["Co", "1a", 0, 0, 0], ["Ni", "1b", 0.5, 0.5, 0], ["Ni", "1d", 0, 0, 0.5], ["Pt", "1c", 0.5, 0.5, 0.5], ["Al", "2g", 0, 0.5, 0.7611]], "relaxed_in": "r²SCAN", "starting_structure": "a calculated one from the Open Quantum Materials Database"}, "values": {"anisotropy_constant_MJ_per_m3": 0.1, "anisotropy_energy_meV_per_magnetic_atom": 0.013, "easy_axis": "c", "direction_is_clear_of_the_k_point_error": false, "spin_magnetisation_T": 1.19, "orbital_moments_μB": {"spins along c": {"Mn": 0.019, "Co": 0.039, "Ni1": 0.035, "Ni2": 0.031, "Pt": 0.049, "Al": -0.003}, "spins along a": {"Mn": 0.018, "Co": 0.042, "Ni1": 0.028, "Ni2": 0.035, "Pt": 0.034, "Al": -0.002}}}, "ground_state": {"method": "r²SCAN", "program": "dft", "energy_above_hull_meV_per_atom": 6, "magnetic_order": "ferromagnetic"}, "notes_on_the_results": {"notes": ["Spin–orbit coupling is added to the collinear state by second variation. In r²SCAN the spin moments within atomic spheres are Mn 3.62, Co 1.53, Ni1 0.66, Ni2 0.83, Pt 0.25, Al −0.05 μB. The magnetic atoms are taken to be those of Mn, Co, Ni1 and Ni2.", "The easy axis comes out as c. Spins at right angles to it, along a, cost 0.0132 meV per magnetic atom more, so K = 0.104 MJ/m³, to within about 0.112 from the k-points and how they are summed. K is too near its error, so which direction is easier isn't settled.", "In meV per magnetic atom, the energy along a less that along c is made of +0.0064 from spin–orbit coupling in second variation with smearing, +0.0073 from removing the smearing and −0.0005 from the dipolar fields between the atoms (without a sample's shape). Half the change in each element's spin–orbit energy is Mn −0.0032, Co +0.0061, Ni −0.0072, Pt +0.0169, Al −0.0001. That splits what two elements cause together equally between them, and would add up to the first part if second order were exact. Here the shares add up to +0.0125, which is far from it, so they are at best a rough guide to which element causes the anisotropy.", "Orbital moments are means over a site's atoms, projected on orthogonalised (Löwdin) atomic orbitals, in second variation, and positive where parallel to the atom's spin.", "The anisotropy field 2|K|/M would be 0.220 T and the hardness 0.30, but no field, magnetic hardness or energy product is given as a value, since K's sign isn't settled.", "The elements' parts nearly cancel, so second variation may be far off a self-consistent result.", "The dipolar part is summed over the spin density of the run without spin–orbit coupling. It leaves out each atom's field on itself, taking an atom to be all the points that lie nearest to it.", "In its projected form, r²SCAN sees the spin density only along the direction that is being tested, so a tilt of the spins away from that direction has no exchange field. Symmetry lets the spins cant when they lie along some of these directions. The projected form leaves out the energy of that canting, which can exceed the whole anisotropy, and reverse its sign.", "By the DFT code's own check, second variation's spin–orbit part may be off even in sign, through terms of higher order in the coupling or too coarse a k-mesh.", "The finest k-mesh has 11,664 points. The directions' energies are summed on it by tetrahedra, which have no smearing but converge more slowly with the k-mesh. The density, the spin and orbital moments and the elements' shares have a Gaussian smearing of 0.1 eV. The PAW data and the cutoff, of 627 eV, are the defaults of the DFT code."]}, "run_times": {"this_property": ["r²SCAN single point (8 atoms, 432 k-points, spin-polarised): 40 s on 4 vCPUs (Intel Xeon).", "NumPy and SciPy, dipolar sum over the spin density: 5 s on 4 vCPUs (Intel Xeon).", "r²SCAN single point with force-theorem magnetic anisotropy, continued from the converged state, 2 runs (8 atoms, 432 k-points, spin-polarised): 4.7 min (3,456-point k-mesh for the non-self-consistent bands) and 10 min (11,664-point k-mesh for the non-self-consistent bands) on 4 vCPUs (Intel Xeon).", "Together these used 62 vCPU-minutes."]}}